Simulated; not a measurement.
{"formula": "MoCoSi", "space_group": "Pnma", "property": "magnetic moments under pressure", "method": {"name": "r²SCAN, from cells of slightly less and more volume with the shape and atoms relaxed, at 0 K", "program": "dft", "known_error": "In our tests of r²SCAN on three strongly magnetic metals, the net moment's fall with pressure was within 12% of the measured one in two of them, but three times too small in YFe₂, and in 29 crystals whose d ln m/d ln V was 1 or more, another meta-GGA found no magnetic order in half, and typically differed by a factor of two in the rest."}, "notes": ["The remaining notes are on the crystal's structure and ground state.", "r²SCAN puts the magnetic metals Cr, Fe and Co too low in energy beside many of their compounds, so one that has been made can seem unstable, most of all where that element is among its competing phases.", "r²SCAN can give a metal moments that are too large, or that the real one lacks, and can choose the wrong order."], "values": {"log_moment_slope_with_log_volume": 3.14, "hydrostatic_bulk_modulus_GPa": 248}, "structure": {"cell": {"a": 6.003, "b": 3.618, "c": 6.879}, "sites": [["Mo", "4c", 0.022, 0.25, 0.1785], ["Co", "4c", 0.1442, 0.25, 0.563], ["Si", "4c", 0.2726, 0.25, 0.8811]], "relaxed_in": "r²SCAN", "starting_structure": "a calculated one from the Open Quantum Materials Database"}, "ground_state": {"method": "r²SCAN", "program": "dft", "energy_above_hull_meV_per_atom": 19, "magnetic_order": "ferromagnetic"}, "notes_on_the_results": {"notes": ["With 2% less and more volume (steps of 0.02 in ln V), and the shape and atoms relaxed, in the same magnetic order, the pressure changes by +5.17 and −4.75 GPa, which is a bulk modulus of 248 GPa. Each 1% of volume changes a by 0.33%, b by 0.37% and c by 0.30%.", "The integral of the spin density's size, which is 0.37 μB per atom, changes by −6.95% when squeezed and by +5.60% when stretched, so d ln m/d ln V is 3.14. The net moment changes by −0.054 and +0.039 μB per formula unit.", "The remaining notes are on the crystal's structure and ground state.", "The crystal lies 19 meV per atom above another structure of this formula, one from our own calculations in space group Cmcm."]}, "run_times": {"this_property": ["r²SCAN relaxation in a fixed cell, 8 runs (12 atoms, 588 k-points, spin-polarised): from 33 s (2 steps) to 1.9 min (5 steps) on 16 vCPUs (Intel Xeon), summing to 7.4 min."]}}